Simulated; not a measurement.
{"series": "Loss of allyl from M(allyl)2 as a radical, in the gas", "what_changes": "the central atom, M", "about": "These values are gathered from the members' own records, and the series may have further members that aren't given here. A pair of members is compared in the methods that have both. The methods disagree on it if two put it in opposite orders, each by more than any stated margin, and it's otherwise too close to tell if one is within that margin. Signs are counted likewise. A percentage is null where the mean size is within the margin. Agreement between methods doesn't show that they're right.", "quantities": [{"quantity": "the reaction's enthalpy at 298 K, in kJ/mol", "methods_and_checks": [{"for": ["Mg(allyl)2", "Ca(allyl)2", "Sr(allyl)2", "Ba(allyl)2", "Zn(allyl)2", "Ge(allyl)2", "Sn(allyl)2"], "about": "Single points, in Gaussian bases, on PBE0-D3(BJ) structures, with shared vibrational and spin–orbit terms. CCSD(T) is in a triple-zeta basis, with MP2's correction to quadruple zeta. A member may never have been made. The check that follows covers only the members that are marked as within it. On 36 measured main-group bond enthalpies (nearly all to H, halogens or alkyls, and none of them to Ga or In), ωB97M-V is off by a mean of 10 kJ/mol (3.1%), and passes the marks that were set beforehand."}, {"for": ["Mn(allyl)2", "Fe(allyl)2", "Ru(allyl)2", "Ni(allyl)2", "Pd(allyl)2", "Pt(allyl)2", "Cu(allyl)2"], "about": "Single points, in Gaussian bases, on PBE0-D3(BJ) structures, with shared vibrational and spin–orbit terms. CCSD(T) is in a triple-zeta basis, with MP2's correction to quadruple zeta. A member may never have been made. The check that follows covers only the members that are marked as within it. On 30 measured transition metals' bond enthalpies (nearly all to F, Cl or methyl, and none of them to Zr or Hf), ωB97M-V is off by a mean of 18 kJ/mol (4.8%), and passes the marks that were set beforehand."}], "members": [{"member": "Mg(allyl)2", "note": "The DFT code warned of allyl in CCSD(T) (reference not lowest), so that method's value is less sure.", "ωB97M-V": 225.2, "PBE0-D3(BJ)": 204.4, "r²SCAN-D4": 198.3, "ωB97M(2)": 210.1, "CCSD(T)": 214.2}, {"member": "Ca(allyl)2", "note": "The DFT code warned of allyl in CCSD(T) (reference not lowest), so that method's value is less sure.", "ωB97M-V": 259.5, "PBE0-D3(BJ)": 241.0, "r²SCAN-D4": 239.4, "ωB97M(2)": 241.1, "CCSD(T)": 247.1}, {"member": "Sr(allyl)2", "note": "The DFT code warned of allyl in CCSD(T) (reference not lowest), so that method's value is less sure.", "ωB97M-V": 244.7, "PBE0-D3(BJ)": 226.1, "r²SCAN-D4": 221.5, "ωB97M(2)": 229.9, "CCSD(T)": 233.7}, {"member": "Ba(allyl)2", "note": "The DFT code warned of allyl in CCSD(T) (reference not lowest), so that method's value is less sure.", "ωB97M-V": 248.1, "PBE0-D3(BJ)": 229.2, "r²SCAN-D4": 222.9, "ωB97M(2)": 234.1, "CCSD(T)": 229.5}, {"member": "Mn(allyl)2", "note": "In ωB97M-V the sextet of Mn(allyl)2 is only 4 kJ/mol higher, which is too little to be sure of its spin. CCSD(T) is unsure for Mn(allyl)2, whose T1 diagnostic is 0.048. The DFT code warned of Mn(allyl)2 in CCSD(T) (failed full ci check), so that method's value is less sure. The DFT code warned of allyl in CCSD(T) (reference not lowest), so that method's value is less sure.", "ωB97M-V": 222.3, "PBE0-D3(BJ)": 204.9, "r²SCAN-D4": 224.2, "ωB97M(2)": 255.0, "CCSD(T)": 215.0}, {"member": "Fe(allyl)2", "note": "ωB97M-V's reaction energy is 48 kJ/mol below CCSD(T)'s 374 (both electronic), so the main value is unsure. The methods disagree on the spin of Fe(allyl): the sextet is lower in PBE0-D3(BJ) and r²SCAN-D4. Every value is for the quartet. CCSD(T) is unsure for Fe(allyl)2, whose T1 diagnostic is 0.048. CCSD(T) is unsure for Fe(allyl), whose T1 diagnostic is 0.078. The DFT code warned of allyl in CCSD(T) (reference not lowest), so that method's value is less sure. Its own record has more doubts.", "ωB97M-V": 314.2, "PBE0-D3(BJ)": 316.6, "r²SCAN-D4": 344.3, "ωB97M(2)": 384.4, "CCSD(T)": 362.0}, {"member": "Ru(allyl)2", "note": "ωB97M-V's reaction energy is 25 kJ/mol below CCSD(T)'s 340 (both electronic), so the main value is unsure. In ωB97M-V the triplet of Ru(allyl)2 is only 9 kJ/mol higher, which is too little to be sure of its spin. The DFT code warned of allyl in CCSD(T) (reference not lowest), so that method's value is less sure.", "ωB97M-V": 303.4, "PBE0-D3(BJ)": 302.3, "r²SCAN-D4": 309.3, "ωB97M(2)": 343.4, "CCSD(T)": 328.7}, {"member": "Ni(allyl)2", "note": "ωB97M-V's reaction energy is 55 kJ/mol below CCSD(T)'s 390 (both electronic), so the main value is unsure. CCSD(T) is unsure for Ni(allyl)2, whose T1 diagnostic is 0.046. CCSD(T) is unsure for Ni(allyl), whose T1 diagnostic is 0.048. The DFT code warned of allyl in CCSD(T) (reference not lowest), so that method's value is less sure. Its own record has more doubts.", "ωB97M-V": 320.9, "PBE0-D3(BJ)": 320.0, "r²SCAN-D4": 353.6, "ωB97M(2)": 418.1, "CCSD(T)": 376.4}, {"member": "Pd(allyl)2", "note": "ωB97M-V's reaction energy is 36 kJ/mol below CCSD(T)'s 335 (both electronic), so the main value is unsure. The DFT code warned of allyl in CCSD(T) (reference not lowest), so that method's value is less sure.", "ωB97M-V": 285.1, "PBE0-D3(BJ)": 288.9, "r²SCAN-D4": 295.9, "ωB97M(2)": 321.7, "CCSD(T)": 321.5}, {"member": "Pt(allyl)2", "note": "The DFT code warned of allyl in CCSD(T) (reference not lowest), so that method's value is less sure.", "ωB97M-V": 396.4, "PBE0-D3(BJ)": 389.1, "r²SCAN-D4": 373.4, "ωB97M(2)": 420.8, "CCSD(T)": 397.1}, {"member": "Cu(allyl)2", "note": "CCSD(T) is unsure for Cu(allyl)2, whose T1 diagnostic is 0.065. The DFT code warned of allyl in CCSD(T) (reference not lowest), so that method's value is less sure.", "ωB97M-V": 135.8, "PBE0-D3(BJ)": 144.2, "r²SCAN-D4": 174.3, "ωB97M(2)": 169.5, "CCSD(T)": 153.9}, {"member": "Zn(allyl)2", "note": "The DFT code warned of allyl in CCSD(T) (reference not lowest), so that method's value is less sure.", "ωB97M-V": 230.5, "PBE0-D3(BJ)": 213.6, "r²SCAN-D4": 200.4, "ωB97M(2)": 240.1, "CCSD(T)": 246.5}, {"member": "Ge(allyl)2", "note": "The DFT code warned of allyl in CCSD(T) (reference not lowest), so that method's value is less sure.", "ωB97M-V": 201.0, "PBE0-D3(BJ)": 191.8, "r²SCAN-D4": 176.3, "ωB97M(2)": 210.6, "CCSD(T)": 203.7}, {"member": "Sn(allyl)2", "note": "The DFT code warned of allyl in CCSD(T) (reference not lowest), so that method's value is less sure.", "ωB97M-V": 180.1, "PBE0-D3(BJ)": 170.8, "r²SCAN-D4": 156.2, "ωB97M(2)": 187.0, "CCSD(T)": 181.4}], "agreement": {"margin": 4.0, "all methods": {"on_each_member's_sign": {"agree": 14, "disagree": 0}, "on_each_pair's_order": {"agree": 76, "disagree": 8, "too_close_to_tell": 7}}, "PBE0-D3(BJ) against ωB97M-V": {"on_each_member's_sign": {"agree": 14, "disagree": 0}, "on_each_pair's_order": {"agree": 88, "disagree": 0, "too_close_to_tell": 3}, "mean_difference": -8.88, "mean_absolute_difference_as_percent_of_the_mean_size": 4.3, "mean_absolute_difference_in_changes_between_members_as_percent_of_their_mean_size": 15.2}, "r²SCAN-D4 against ωB97M-V": {"on_each_member's_sign": {"agree": 14, "disagree": 0}, "on_each_pair's_order": {"agree": 83, "disagree": 2, "too_close_to_tell": 6}, "mean_difference": -5.51, "mean_absolute_difference_as_percent_of_the_mean_size": 8.9, "mean_absolute_difference_in_changes_between_members_as_percent_of_their_mean_size": 36.5}, "ωB97M(2) against ωB97M-V": {"on_each_member's_sign": {"agree": 14, "disagree": 0}, "on_each_pair's_order": {"agree": 80, "disagree": 6, "too_close_to_tell": 5}, "mean_difference": 21.3, "mean_absolute_difference_as_percent_of_the_mean_size": 11.9, "mean_absolute_difference_in_changes_between_members_as_percent_of_their_mean_size": 50.7}, "CCSD(T) against ωB97M-V": {"on_each_member's_sign": {"agree": 14, "disagree": 0}, "on_each_pair's_order": {"agree": 86, "disagree": 2, "too_close_to_tell": 3}, "mean_difference": 10.3, "mean_absolute_difference_as_percent_of_the_mean_size": 7.4, "mean_absolute_difference_in_changes_between_members_as_percent_of_their_mean_size": 35.9}}}]}